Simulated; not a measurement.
{"formula": "Sc4SeS5", "space_group": "C2/m", "property": "point defect", "of": {"defect": "F on S's site", "site": ["S", "4i", 0.3379, 0, 0.674]}, "method": {"name": "r²SCAN supercell at one k-point, searched from several starting structures in PBEsol, corrected for its size, and set against HSE06's band edges", "program": "VASP 6.6.1, with our DFT code for the band edges and the permittivity, and pydefect 0.10.1 for the correction"}, "notes": ["Charges from +1 to −1 were calculated, in a supercell of 50 atoms whose images lie 9.8 Å apart. There, at one mean-value k-point, away from Γ, VASP relaxed twelve defect structures with PBEsol, and then, with r²SCAN, the best at each charge that the defect held. A relaxation stops, often at its first step in the second functional, once it is predicted to gain under 4 meV more in the first or 8 meV in the second, and that gain is counted. One that runs out of steps may have up to 50 meV left. The size correction (after Kumagai and Oba) uses a static permittivity of 14 to 21 by axis, from our DFT code's perturbation theory with r²SCAN. That functional gives this crystal a direct gap of only 0.44 eV, so the permittivity is a rough one, from a coarse k-mesh that avoids the points of high symmetry. Of three sites it is on the one that is lowest at a charge of +1, by 0.41 and 1.22 eV in PBEsol. Its other charges were started only there, and on another site its levels may differ.", "Only the nearest neighbours are listed, so longer bonds may be left out."], "caution": "Some of these results are doubtful; see the notes after them.", "structure": {"cell": {"a": 16.132, "b": 3.732, "c": 7.65, "beta": 105.49}, "sites": [["Sc", "4i", 0.1809, 0, 0.1175], ["Sc", "4i", 0.495, 0, 0.7297], ["Se", "2a", 0, 0, 0], ["S", "2c", 0, 0, 0.5], ["S", "4i", 0.3386, 0, 0.1343], ["S", "4i", 0.3379, 0, 0.674]], "relaxed_in": "r²SCAN", "starting_structure": "a calculated one from the Alexandria database"}, "values": {"host_band_gap_eV": 0.99, "stable_charges": [1, 0], "transition_levels": [{"charges": "+1/0", "above_valence_band_eV": 0.97, "below_conduction_band_eV": 0.02, "kind": "shallow donor"}], "formation_energy_with_fermi_level_at_valence_band_top_eV": {"+1": -1.34, "0": -0.37}, "formation_energy_with_fermi_level_in_mid_gap_eV": -0.84, "growth_for_these_energies": {"favours_the_defect": "most", "chemical_potentials_from_elements_at_0_K_eV": {"F": -4.8, "S": -1.92}, "in_equilibrium_with": ["the phases into which the crystal would decompose, in its place", "solid Sc₂S₃ from the Materials Project", "solid ScF₃ from the Materials Project", "solid Sc₃S₄ (structure by analogy)"]}}, "ground_state": {"method": "r²SCAN", "program": "our DFT code", "energy_above_hull_meV_per_atom": 95, "magnetic_order": "none"}, "notes_on_the_results": {"notes": ["Its formation energy is below zero at every Fermi level, so either the crystal takes up this defect in bulk, or a competing phase that would limit it isn't listed.", "Aligned by the mean electrostatic potential, HSE06's valence-band top lies 0.28 eV below r²SCAN's, and its conduction-band bottom 0.27 eV above r²SCAN's, whose gap is 0.45 eV with the supercell's settings. Unless it is said below, a deep level stays put while those edges move, so its depth changes by that edge's shift.", "The level (+1/0) is shallow: no deeper state of its electron was found by a search that began in PBEsol, and a hydrogen-like model with a calculated band mass of 0.44 free-electron masses binds it by roughly 0.018 eV.", "At a charge of +1, it has 3 Sc at 2.19 to 2.35 Å, where S had 3 Sc at 2.46 to 2.53 Å, and lies 0.6 Å off the site.", "These energies put the crystal 95 meV per atom above its competing phases of other formulas, so it is taken as level with them, which narrows the chemical potentials' range or fixes them.", "At a charge of −1 the extra electrons spread widely from each of the search's usual starting structures that settled in PBEsol, whose conduction band lies too low. So four distorted starting structures were relaxed again at a k-point where that band lies 0.26 eV higher. None gave a settled structure with those electrons localised in the gap. A DX centre isn't ruled out.", "With the Fermi level at the valence-band top, the formation energy is 1.98 eV at a charge of −1. By these runs that charge is never stable, and in a larger cell the defect may not keep it.", "F₂ is taken as no richer than at 1000 K and 1 bar, and all else is at 0 K. No growth is in equilibrium with so unstable a crystal. Its own atoms' chemical potentials are on average 0.10 eV higher than those that are used, and one element's may be many times that, which would shift the formation energies, but not the levels.", "The remaining notes are on the crystal's structure and ground state.", "In r²SCAN, a gap as narrow as this crystal's is often half the real one, or less."], "on_the_method": {"known_error": "Twenty donors' levels were 0.15 eV from measured ones on average, but the seven deeper than 0.1 eV were 0.4 off and the worst 1.4; formation energies were 0.5 eV off for Schottky and Frenkel pairs, nearly all in halides, and a like calculation of neutral oxygen vacancies was 0.8 eV off."}}, "run_times": {"this_property": ["Our DFT code, r²SCAN single point (10 atoms, 36 k-points): 7 s on 4 vCPUs (AMD EPYC).", "Our DFT code, HSE06 single point with band energies (10 atoms, 80 k-points, bands at 2 k-points): 2.3 min on 16 vCPUs (AMD EPYC).", "Our DFT code, r²SCAN single point with band energies (10 atoms, 96 k-points, bands at 4 k-points): 12 s on 4 vCPUs (AMD EPYC).", "Our DFT code, r²SCAN DFPT permittivity and Born charges with their ground state (10 atoms, 36 k-points): 82 s on 16 vCPUs (AMD EPYC).", "Our DFT code, r²SCAN DFPT Γ-point phonons with their ground state (10 atoms, 36 k-points): 5.0 min on 16 vCPUs (AMD EPYC).", "pydefect, finite-size charge corrections, 15 runs: 2 to 3 s each on 4 vCPUs, summing to 34 s.", "Its runs, timed or not, include those on the perfect crystal, and any on an element, but not those behind its hull of competing phases."]}}